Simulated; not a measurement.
{"property": "adsorption energy", "adsorbate": "HBr", "adsorbate_name": "hydrogen bromide", "adsorbate_formula": "HBr", "surface": "bare anatase TiO₂(001)", "series": ["Adsorption of the hydrogen halides on bare anatase TiO₂(001), changing the halogen", "Adsorption of HBr on bare TiO₂ and SrTiO₃, changing the form and face", "Adsorption of HBr on anatase TiO₂(001), changing how the surface is ended"], "definition": "The energy of the slab with one adsorbate, less those of the relaxed clean slab and the free adsorbate, so that a negative one means binding. It has no zero-point, thermal or spin–orbit term.", "method": "Plane-wave PAW DFT in our DFT code, with a dipole correction and Gaussian smearing of 0.01 eV, extrapolated to none. r²SCAN+rVV10 relaxed the slabs at a cutoff of 570 eV with a shifted 2×2 mesh. rev-vdW-DF2, RPBE-D3, HSE06-D3 and ωB97M-V are self-consistent single points on those structures, at 510 eV (570 for ωB97M-V). D3 is the dftd3 library's, with zero damping for RPBE and Becke–Johnson damping for HSE06. VASP 6.6.1 repeated the main single points at 600 eV, from two starts of the spins and with a free moment. The free adsorbate is in a box, at Γ. Our DFT code's cutoffs are the middle of a smooth edge, and its single points have its search for lower electronic states. The slab's runs have no spin, and that with the adsorbate was tested for a magnetic state.", "slab": "The slab was cut from the bulk crystal, with 4 trilayers, of which the lowest 2 are held. Its back is bare and relaxed. Its cell has 72 O and 36 Ti, and one adsorbate on one side, which is 0.78 per nm².", "search": "The learned potential PET-MAD with D3 proposed poses from 80 starts and 24 further moves, and a second search proposed other sites for a product. DFT took a few steps in 10 trials, and went on to relax 4. The search was for the whole molecule, and didn't look for its reactions, whose products may lie much lower. Starts were put in contact, so a barrier may lie between the gas and a structure here.", "known_errors": "Against 25 measured energies of small molecules on bare MgO, TiO₂ and ZnO, r²SCAN+rVV10 passed our check. It missed them by 0.12 eV on average (20% of their mean), always binding too strongly, and changes between like cases by 0.08 eV (23%). The other methods' errors in the energies were 9% in rev-vdW-DF2, 17% in RPBE-D3, 24% in HSE06-D3 and 19% in ωB97M-V. None of those adsorbates had Br, so this case counts as unchecked. In 76 adsorptions of molecules on silicon and, less often, its oxide and nitride, mostly weak ones, the mean differences from our values corrected to CCSD(T) were 8% (0.05 eV) for r²SCAN+rVV10, 10% for rev-vdW-DF2, 12% for ωB97M-V, 15% for RPBE-D3 and 17% for HSE06-D3. In 70 random cases, two searches that were at least as thorough as this one differed by over 0.05 eV in five (by up to 1.2 eV, or about 50%), and in a sixth only one of them found a minimum with the molecule whole. So a lower structure is missed in a few per cent or more. In 25 cases, 1.3 to 2 times the area moved the energy by 0.02 eV on average (1%), and 0.19 at most. In 27 cases on nine crystalline faces, a slab half as thick again moved it by 0.01 eV on average (1%) and 0.08 at most, but on rutile TiO₂(110) the thickness moved it by up to 0.3 eV (12%).", "notes": ["This slab is the plain cut, which leaves out any reconstruction of the real clean face. An adsorbate can open its strained Ti–O–Ti bridges.", "The energies here count from a higher, metastable form."], "adsorption_energy_eV": {"r²SCAN+rVV10": -0.52, "rev-vdW-DF2": -0.45, "RPBE-D3": -0.44, "HSE06-D3": -0.69, "ωB97M-V": -0.52, "r²SCAN+rVV10 in VASP": -0.52}, "agreement": "The 5 functionals agree on the sign. They span 0.25 eV, or 48% of r²SCAN+rVV10's value.", "lower_product_from_another_start": {"about": "So in r²SCAN+rVV10 the whole adsorbate is at best metastable. The barrier to this wasn't calculated and may be high, and other products may lie lower.", "binding": "It is split into Br (bonded to the surface's Ti) and H (bonded to the surface's O). Within the adsorbate 1 Br–H bond opened. Within the slab 1 Ti–O bond opened.", "energy_from_the_same_zero_eV": {"r²SCAN+rVV10": -2.28, "rev-vdW-DF2": -2.02, "RPBE-D3": -1.96, "HSE06-D3": -2.5, "ωB97M-V": -2.2}}, "in_r²SCAN+rVV10": {"geometry": {"about": "A bond here is a distance within 0.4 Å of the sum of two covalent radii, or 0.3 Å with H.", "binding": "Its Br is bonded to 1 Ti of the surface. Within the slab 1 Ti–O bond opened.", "bonds_to_the_surface": {"adsorbate Br to surface Ti (which had bonds to 5 O)": {"ang": [2.74], "bond_index_ICOBI": [0.34]}}, "height_of_its_lowest_Br_over_the_outermost_O_ang": 1.89, "its_most_changed_bonds_free_and_adsorbed_ang": {"Br–H": [[1.418, 1.438]]}, "largest_move_in_the_slab_but_for_H_ang": {"O": 1.18}, "shortest_distance_to_its_periodic_images_ang": 10.01}, "parts_of_the_energy_eV": {"straining_the_slab": 0.34, "straining_the_adsorbate": 0.0, "joining_the_two_in_those_shapes": -0.86}, "rVV10's_term_within_the_whole_eV": -0.11, "bader_charges_e": {"net_on_the_adsorbate's_atoms": 0.07, "at_its_closest_bonds_before_and_after": {"adsorbate Br": [-0.13, -0.05], "surface Ti (which had bonds to 5 O)": [2.29, 2.25]}}, "dipole_of_the_free_adsorbate_debye": 0.83, "shift_of_the_vacuum_level_on_adsorption_eV": -0.04, "vibrations": {"about": "Harmonic and unscaled. The slab is fixed but for atoms bonded to the adsorbate (unless 6.5 or more times as heavy as their partner), so some modes are partly the slab's. The zero-point change is with all of it fixed. The adsorbed list has only modes with over 12% of their kinetic energy on the adsorbate, so it may lack the Br–Ti stretching against the surface, in which mostly the slab's lighter atom moves. Modes against the surface are rough, and those under 100 cm⁻¹ aren't listed.", "free_per_cm": [2640], "adsorbed_per_cm": [2505, 546, 391, 386, 106], "change_of_zero_point_energy_on_adsorption_eV": 0.06}, "structure": {"about": "In Å, from the slab's nearest atom, with z along the outward normal.", "cell_ang": [[11.325, 0.0, 0.0], [0.0, 11.325, 0.0], [0.0, 0.0, 25.0]], "adsorbate": ["Br 0.00 -2.32 1.26", "H 0.00 -3.65 1.80"], "nearest_atoms_of_the_slab": ["O 0.00 0.00 0.00", "Ti 0.00 -3.30 -1.30", "O 0.00 -4.92 -0.67", "O -1.80 -2.80 -1.62", "O 1.80 -2.80 -1.62", "Ti 0.00 1.19 -1.14", "Ti 0.00 -6.74 -1.33", "O -3.74 -0.93 -0.76", "O 3.74 -0.93 -0.76", "O 0.00 -3.25 -3.22"]}}, "orbital_levels_from_the_vacuum_eV": {"about": "A thin slab's edges differ from a thick crystal's, and may be those of either face. An empty level within 1.2 eV of the vacuum is left out.", "r²SCAN+rVV10": {"clean_slab_over_the_whole_zone": {"highest_filled": -6.82, "lowest_empty": -4.43}, "free_adsorbate": {"highest_filled": -7.74}, "clean_slab_on_the_mesh": {"highest_filled": -6.86, "lowest_empty": -4.22}, "with_the_adsorbate_on_the_mesh": {"highest_filled": -6.83, "lowest_empty": -4.18, "shares_of_those_on_the_adsorbate": [0.0, 0.0]}}, "HSE06": {"clean_slab_over_the_whole_zone": {"highest_filled": -7.5, "lowest_empty": -3.97}, "free_adsorbate": {"highest_filled": -8.37}, "clean_slab_on_the_mesh": {"highest_filled": -7.55, "lowest_empty": -3.75}, "with_the_adsorbate_on_the_mesh": {"highest_filled": -7.53, "lowest_empty": -3.73, "shares_of_those_on_the_adsorbate": [0.0, 0.0]}}}, "runs_below": "They are those on the slab with its adsorbate, and any that ran out of memory. The references' had like inputs, and are left out with their warnings. The first steps were stopped after six on purpose, which our DFT code can call a failure.", "run_times": ["search for poses with the learned potential PET-MAD-S 1.6.0 and D3 (110 atoms): 839 s on 16 vCPUs (AMD EPYC).", "r²SCAN+rVV10 first steps from several poses in our DFT code, 3 runs (110 atoms): 528 to 736 s each on 8 vCPUs (AMD EPYC, Intel Xeon).", "r²SCAN+rVV10 relaxation in our DFT code, 3 runs (110 atoms): 174 to 658 s each on 8 vCPUs (AMD EPYC, Intel Xeon).", "relaxations with a learned potential, and not DFT (110 atoms): 21 s on one shared H100.", "r²SCAN+rVV10 forces at displaced structures, for vibrations, in our DFT code (110 atoms): 886 s on 8 vCPUs (AMD EPYC).", "r²SCAN+rVV10 single point in our DFT code, 2 runs (110 atoms): 394 to 620 s each on 16 vCPUs (AMD EPYC, Intel Xeon).", "rev-vdW-DF2 and RPBE single points in our DFT code, 2 runs (110 atoms): 150 to 181 s each on 8 vCPUs (Intel Xeon).", "run in our DFT code that needed more memory, 4 runs: 1,095 to 3,255 s each on 8 vCPUs (AMD EPYC, Intel Xeon).", "HSE06 single point in our DFT code, 2 runs (110 atoms): 1,424 to 1,754 s each on 16 vCPUs (Intel Xeon).", "ωB97M-V single point in our DFT code, 2 runs (110 atoms): 3,442 to 6,722 s each on 16 vCPUs (AMD EPYC, Intel Xeon)."]}